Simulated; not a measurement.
{"title": "Selective deposition: binding and first reactions of HfCl₄ [hafnium tetrachloride] on β-Si₃N₄(0001) with 6.0 Cl and 6.0 NH per nm²", "notation": "A star marks what is bound to the surface.", "series": [{"series": "Selective deposition: HfCl₄ [hafnium tetrachloride] on each surface", "what_changes": "the surface"}, {"series": "Selective deposition: each precursor on β-Si₃N₄(0001) with 6.0 Cl and 6.0 NH per nm²", "what_changes": "the precursor"}], "method": {"slab": "The slab was cut from the bulk crystal, with five atomic planes. Its lowest layers are held at the bulk's places, and their cut bonds are capped with H. Its top was annealed with the learned potential PET-MAD-S 1.6, and r²SCAN+rVV10 then chose among several forms. For this record DFT relaxed all but the 60 held atoms of the slab's 141 (Si₄₅N₆₀H₂₇Cl₉), in a periodic cell of 13.16 by 13.16 Å at 120° (1.50 nm²) that is 27.5 Å high.", "dft": "Plane-wave PAW DFT in our DFT code, with a cutoff of 510 eV (around which the plane waves fade out), the Γ point alone, Gaussian smearing of 0.01 eV and a dipole correction. Each gas is one molecule in a box, at the same cutoff. Structures were converged on r²SCAN+rVV10's own forces, to 0.03 eV/Å unless a doubt says otherwise, by our optimiser, in which a learned potential only chooses the next point. Each energy is then a single point with a search for lower electronic states, magnetic ones included. The values in HSE06-D3(BJ), optB88-vdW, rev-vdW-DF2 and ωB97M-V are such single points on r²SCAN+rVV10's structures, and not those methods' own minima or saddles. VASP 6.6.1 repeated r²SCAN+rVV10's single points, with its own PAW datasets and a cutoff of 600 eV.", "search_for_poses": "Poses of the whole molecule were proposed by the learned potential PET-MAD-S 1.6.0 and another learned potential, from 208 starts and by brief heating. DFT relaxed 7 of the lowest. The bound state is the lowest that stayed whole, of those and of the reactions' own starts, and a lower one may exist.", "search_for_reactions": "The sorts of reaction were chosen by rule, from the molecule's groups and the face's sites. Each was searched with the potential PET-MAD (PET-MAD-S 1.6, learned from r²SCAN without spin), with D3(BJ) added, from many docked starts at a few sites of each kind and from the lowest poses, by climbing from half-made bonds and by driving them. A second search with a learned potential proposed further paths. DFT followed the likeliest paths of the likeliest sorts, going by their tops and by how firmly their products are held. A product is its own path's, and a lower one may lie at another site. A saddle has a negative curvature in DFT, and was followed down on both sides. No barrier was searched for between the gas, the bound state and a path's own start. A lower path, or another reaction altogether, may exist.", "warnings": "The optimiser's points go through the program's interface for dynamics, which can warn of a trajectory's energy whenever the search jumps to an unrelated structure. A real change of electronic state at a given structure shows against its single point, and is then listed as a doubt.", "states": "All of these are r²SCAN+rVV10's, unless a key names another method. An atom's number is its place in the cell, and a bonded neighbour is any atom within about 1.3 times the sum of the covalent radii, which at a saddle can be a mere contact. Energies count from the surface before the step, with any arriving gas far away. An imaginary wavenumber is from DFT's curvature along a direction that the optimiser's model gave, so its size is a lower limit. A slab's gap and edges are those of the whole thin slab at its k-points, surface states and underside included, so they aren't the material's own. Where a molecule has no bound empty level, its LUMO is a state of its box. The dipole is the whole cell's, and is positive where its positive end is on top. Lists of vibrations hold the other atoms still, and so can give a smaller imaginary one. Positions are those of the molecule and the atoms that hold it, with the vacuum along +z."}, "known_errors": ["This method's transition states missed our check against measurements: r²SCAN+rVV10 put 18 of 19, mostly of small molecules on silicon and metals, lower against the gas than experiments do, and was off by 0.38 eV on average (76% of their mean size, or 3.7 decades in a rate at 250 °C), and rev-vdW-DF2 by 0.30 eV (59%). A second check judged r²SCAN+rVV10's mean errors by pass marks that we fixed beforehand. Its measurements are mostly of small molecules, and its desorptions mostly of weakly bound ones, near 200 K. The 55 free-energy barriers to desorption from metals were 22% off, mostly too high, which passes, but is no better than guessing one value for all (rev-vdW-DF2 was 30% off, mostly too low, and misses). Without Au and Ag r²SCAN+rVV10's error is 32%, which would miss. The 31 on bare oxides and graphite were 18% off, which passes (rev-vdW-DF2 was 29% off, and misses). The 20 prefactors of desorption were 1.5 decades off, mostly too high, which only just passes, but is no better than guessing one value for all. The 16 free-energy barriers to a first reaction on metals were 26% off, mostly too low, which misses (rev-vdW-DF2 was 26% off, mostly too low, and misses). The 14 free-energy barriers to a layer's decomposition on metals were 51% off, mostly too high, which misses, and is no better than guessing one value for all (rev-vdW-DF2 was 50% off, and misses). The worst was four times too high, in a perfect layer that left its fragments no free site, and 3 more layers gave no value. The 10 chances that a precursor reacts at a collision were 4.2 decades off, too high in 8, which misses, and is no better than guessing one value for all (rev-vdW-DF2 was 4.0 decades off, too high in 8, and misses). About half of those references are our estimates from the dose that saturates a face, whereas the calculation is for its best site. The 12 chances that H₂ or CH₄ reacts at a collision with a metal were 1.6 decades off, too high in 12, which passes (rev-vdW-DF2 was 1.0 decades off, too high in 10, and passes). The 43 full layers' densities were 27% off, which misses. On metals the outcome was right for 42 of 43 molecules that react on heating, and 18 of 27 that leave whole, which misses. Another 5 of its slowest cases hadn't ended. No rate was checked for a precursor of Mo, Ru or Hf, on a native oxide, or for any precursor on a layer.", "In r²SCAN+rVV10, 39 bound states moved by 0.02 eV on average (1% of the binding), and by 0.2 eV at most. The tops of 34 fastest reactions moved by 0.11 eV (11% of the barrier): four were lower by 0.1 to 0.5 eV, and three were higher, the worst by 0.8 and 1.2 eV. Once a slower reaction's top fell by 0.5 eV, which made it the fastest. Both searches share their potentials and their rules for sites, so they can miss the same path.", "Outside the rates, energies are electronic ones, extrapolated to no smearing, with no zero-point, thermal or entropy terms and no spin–orbit coupling. They hold for this slab and coverage, and the slab's size wasn't varied for this case.", "The face is one ideal slab, without steps, defects or impurities other than any that its description names, and it carries one such molecule in each cell.", "These are calculated steps on ideal slabs, and no forecast of whether or where a film grows, even where the methods agree. A rule that we built on such steps called 22 of 50 published cases of selective deposition rightly (44%), where always saying “no selectivity” gets 25."], "binding": {"value": {"quantity": "adsorption energy, which is negative where it binds. With its sign turned it's the barrier to desorption, if none lies in the way of adsorption", "eV": {"r²SCAN+rVV10": -0.33, "HSE06-D3(BJ)": -0.46, "optB88-vdW": -0.44, "rev-vdW-DF2": -0.29, "ωB97M-V": -0.38, "r²SCAN+rVV10 in VASP": -0.35}, "agreement": "The slab's 5 methods with dispersion agree on the sign, and span 0.17 eV, or 52% of r²SCAN+rVV10's value."}, "relaxed_poses_above_the_lowest_in_r²SCAN+rVV10_eV": "0.00, 0.00, 0.01, 0.01, 0.01 (it reacted), 0.01, 0.01. These are the relaxations' own energies, before any search for a lower magnetic state.", "held_by": "no bond or hydrogen bond, going by distances", "shortest_distances_Å": {"its Cl to the face's Cl": 3.65}, "states": {"the surface alone": {"bonded_neighbours_Å": {"Cl133": "Si85 2.07", "Cl140": "Si92 2.07"}, "bader_charges_e": {"Cl133": -0.79, "Cl140": -0.79}, "gap_eV": {"r²SCAN+rVV10": 4.64, "HSE06-D3(BJ)": 5.04}, "band_edges_from_the_vacuum_eV": {"r²SCAN+rVV10": {"highest_filled": -6.46, "lowest_empty": -1.82}, "HSE06-D3(BJ)": {"highest_filled": -7.08, "lowest_empty": -2.04}}, "dipole_e_Å": -1.1}, "the free molecule": {"bonded_neighbours_Å": {"Hf142": "Cl146 2.30, Cl143 2.30, Cl145 2.30, Cl144 2.30", "Cl143": "Hf142 2.30", "Cl144": "Hf142 2.30"}, "bader_charges_e": {"Hf142": 2.39, "Cl143": -0.6, "Cl144": -0.6}, "homo_lumo_gap_eV": {"r²SCAN+rVV10": 5.88, "HSE06-D3(BJ)": 6.82}}, "the bound molecule": {"bonded_neighbours_Å": {"Cl133": "Si85 2.07", "Cl140": "Si92 2.07", "Hf142": "Cl145 2.30, Cl144 2.30, Cl143 2.30, Cl146 2.30", "Cl143": "Hf142 2.30", "Cl144": "Hf142 2.30"}, "bader_charges_e": {"Cl133": -0.79, "Cl140": -0.79, "Hf142": 2.39, "Cl143": -0.59, "Cl144": -0.59, "sum over the atoms from the gas": 0.01}, "gap_eV": {"r²SCAN+rVV10": 3.62, "HSE06-D3(BJ)": 4.58}, "dipole_e_Å": -1.08}}, "vibrations": {"method": "r²SCAN+rVV10, harmonic, with imaginary wavenumbers written as negative", "moving_atoms": "Cl4Hf", "zero_point_energy_less_the_reactants_eV": 0.01, "wavenumbers_per_cm": [398, 394, 394, 382, 107, 106, 106, 105, 105, 31, 30, 30, 25, 14, 14]}, "positions_Å": "Si85 1.54 2.22 12.99; Si92 7.74 1.36 12.99; Cl133 2.04 1.35 14.79; Cl140 6.73 1.36 14.79; Hf142 4.38 0.00 18.32; Cl143 2.47 -1.01 17.55; Cl144 4.47 2.17 17.54; Cl145 4.38 0.01 20.62; Cl146 6.22 -1.15 17.55"}, "reactions": [{"sort": "a reaction in which the face's Si–Cl bond parts", "equation": "HfCl₄ → HfCl₄, which only trades Cl with the face, and is left with no bond to it", "reacting_bonds": {"where_the_path's_search_began": "as in a pose that reacted while it was relaxed", "bonds_to_form": ["Cl143–Si88"], "bonds_to_break": ["Si88–Cl136"], "pairs_that_the_search_drew_together": ["Hf142–Cl136"], "bonds_free_to_break_or_stay": ["Hf142–Cl143"]}, "outcome": "One saddle was found on the path.", "doubts": ["Some of these results are doubtful; see the notes after them."], "values": [{"quantity": "barrier, from the bound molecule to the highest saddle", "eV": {"r²SCAN+rVV10": 1.67, "HSE06-D3(BJ)": 1.71, "optB88-vdW": 1.58, "rev-vdW-DF2": 1.59, "ωB97M-V": 1.7, "r²SCAN+rVV10 in VASP": 1.67}, "agreement": "The slab's 5 methods with dispersion span 0.13 eV, or 8% of r²SCAN+rVV10's value."}, {"quantity": "energy of the highest saddle, from the reactants apart", "eV": {"r²SCAN+rVV10": 1.33, "HSE06-D3(BJ)": 1.25, "optB88-vdW": 1.14, "rev-vdW-DF2": 1.3, "ωB97M-V": 1.31, "r²SCAN+rVV10 in VASP": 1.33}, "agreement": "The slab's 5 methods with dispersion agree on the sign, and span 0.19 eV, or 14% of r²SCAN+rVV10's value."}, {"quantity": "reaction energy with all the products on the surface, from the reactants apart", "eV": {"r²SCAN+rVV10": -0.32, "HSE06-D3(BJ)": -0.45, "optB88-vdW": -0.42, "rev-vdW-DF2": -0.28, "ωB97M-V": -0.37, "r²SCAN+rVV10 in VASP": -0.33}, "agreement": "The slab's 5 methods with dispersion agree on the sign, and span 0.17 eV, or 53% of r²SCAN+rVV10's value."}], "notes": ["Where two minima follow each other on the path, the saddle between them wasn't located. They can differ in conformation or in bonding."], "states": [{"state": "the path's start", "is": "a minimum", "energy_eV": -0.32, "lengths_Å": {"Cl143–Si88": 5.32, "Si88–Cl136": 2.07, "Hf142–Cl136": 3.59, "Hf142–Cl143": 2.3}}, {"state": "intermediate 1", "is": "a minimum", "energy_eV": -0.32, "lengths_Å": {"Cl143–Si88": 5.53, "Si88–Cl136": 2.07, "Hf142–Cl136": 4.43, "Hf142–Cl143": 2.31}, "bonded_neighbours_Å": {"Si88": "N100 1.69, N94 1.71, N82 1.73, Cl136 2.07", "Cl136": "Si88 2.07", "Hf142": "Cl146 2.30, Cl145 2.30, Cl144 2.30, Cl143 2.31", "Cl143": "Hf142 2.31"}, "bader_charges_e": {"Si88": 3.18, "Cl136": -0.79, "Hf142": 2.39, "Cl143": -0.6, "sum over the atoms from the gas": 0.01}, "gap_eV": {"r²SCAN+rVV10": 3.66, "HSE06-D3(BJ)": 4.62}, "dipole_e_Å": -1.12}, {"state": "the saddle", "is": "a saddle", "energy_eV": 1.33, "lengths_Å": {"Cl143–Si88": 3.17, "Si88–Cl136": 2.88, "Hf142–Cl136": 2.44, "Hf142–Cl143": 2.54}, "angles_deg": {"Cl136–Si88–Cl143": 60, "Hf142–Cl143–Si88": 105}, "imaginary_wavenumber_per_cm": 99, "bonded_neighbours_Å": {"Si88": "N100 1.67, N94 1.68, N82 1.71", "Cl136": "Hf142 2.44", "Hf142": "Cl146 2.32, Cl144 2.32, Cl145 2.33, Cl136 2.44, Cl143 2.54", "Cl143": "Hf142 2.54"}, "bader_charges_e": {"Si88": 3.01, "Cl136": -0.66, "Hf142": 2.43, "Cl143": -0.69, "sum over the atoms from the gas": -0.08}, "gap_eV": {"r²SCAN+rVV10": 2.58, "HSE06-D3(BJ)": 3.45}, "dipole_e_Å": -1.88}, {"state": "the path's end", "is": "a minimum", "energy_eV": -0.32, "lengths_Å": {"Cl143–Si88": 2.08, "Si88–Cl136": 4.87, "Hf142–Cl136": 2.31, "Hf142–Cl143": 3.6}, "bonded_neighbours_Å": {"Si88": "N100 1.69, N94 1.71, N82 1.72, Cl143 2.08", "Cl136": "Hf142 2.31", "Hf142": "Cl145 2.30, Cl144 2.30, Cl146 2.31, Cl136 2.31", "Cl143": "Si88 2.08"}, "bader_charges_e": {"Si88": 3.18, "Cl136": -0.6, "Hf142": 2.4, "Cl143": -0.8, "sum over the atoms from the gas": -0.19}, "gap_eV": {"r²SCAN+rVV10": 3.75, "HSE06-D3(BJ)": 4.7}, "dipole_e_Å": -1.19}], "vibrations_at_its_top": {"method": "r²SCAN+rVV10, harmonic, with imaginary wavenumbers written as negative", "moving_atoms": "H2Cl5Hf", "zero_point_energy_less_the_reactants_eV": 0.0, "wavenumbers_per_cm": [3323, 3274, 1147, 1132, 546, 519, 378, 374, 364, 333, 256, 190, 176, 134, 124, 122, 94, 81, 72, 51, 30, 21, 12, -88]}, "positions_Å": {"the saddle": "N82 4.38 4.82 11.57; Si88 3.86 3.96 12.95; N94 2.20 3.81 13.14; N100 4.60 2.47 12.92; Cl136 4.30 3.41 15.74; Hf142 4.30 5.30 17.28; Cl143 4.22 6.37 14.98; Cl144 2.40 6.52 17.85; Cl145 4.30 3.78 19.04; Cl146 6.27 6.44 17.74", "the path's end": "N82 4.39 4.83 11.55; Si88 3.88 4.02 12.98; N94 2.19 3.80 13.06; N100 4.58 2.48 12.93; Cl136 4.44 2.23 17.48; Hf142 4.38 4.37 18.33; Cl143 4.40 4.93 14.77; Cl144 2.42 5.46 17.79; Cl145 4.45 4.19 20.62; Cl146 6.22 5.61 17.69"}, "notes_on_the_results": {"doubts": ["Its product is a neutral HfCl₄ with no bond to the face, which could desorb. That wasn't calculated, so its rate isn't that of anything's staying, and leaves out any escape before that product falls back."]}}, {"sort": "exchange of its Cl with the face's N–H", "equation": "N–H* + HfCl₄ → N–HfCl₃* + HCl", "reacting_bonds": {"where_the_path's_search_began": "at an NH bonded to two Si, with that group's own hydrogen, from a start that also touches an NH bonded to two Si", "bonds_to_form": ["H124–Cl143", "Hf142–N100"], "bonds_to_break": ["N100–H124"], "pairs_that_the_search_drew_together": ["Hf142–N105"], "bonds_free_to_break_or_stay": ["Hf142–Cl143"]}, "outcome": "One saddle was found on the path.", "doubts": ["Some of these results are doubtful; see the notes after them."], "values": [{"quantity": "barrier, from the bound molecule to the highest saddle", "eV": {"r²SCAN+rVV10": 3.66, "HSE06-D3(BJ)": 3.6, "optB88-vdW": 3.63, "rev-vdW-DF2": 3.6, "ωB97M-V": 3.59, "r²SCAN+rVV10 in VASP": 3.65}, "agreement": "The slab's 5 methods with dispersion span 0.07 eV, or 2% of r²SCAN+rVV10's value."}, {"quantity": "energy of the highest saddle, from the reactants apart", "eV": {"r²SCAN+rVV10": 3.32, "HSE06-D3(BJ)": 3.14, "optB88-vdW": 3.19, "rev-vdW-DF2": 3.31, "ωB97M-V": 3.21, "r²SCAN+rVV10 in VASP": 3.3}, "agreement": "The slab's 5 methods with dispersion agree on the sign, and span 0.18 eV, or 5% of r²SCAN+rVV10's value."}, {"quantity": "reaction energy with all the products on the surface, from the reactants apart", "eV": {"r²SCAN+rVV10": 1.76, "HSE06-D3(BJ)": 1.47, "optB88-vdW": 1.63, "rev-vdW-DF2": 1.78, "ωB97M-V": 1.59, "r²SCAN+rVV10 in VASP": 1.72}, "agreement": "The slab's 5 methods with dispersion agree on the sign, and span 0.31 eV, or 18% of r²SCAN+rVV10's value."}, {"quantity": "reaction energy with the by-product in the gas, from the reactants apart", "eV": {"r²SCAN+rVV10": 1.91, "HSE06-D3(BJ)": 1.65, "optB88-vdW": 1.83, "rev-vdW-DF2": 1.93, "ωB97M-V": 1.75, "r²SCAN+rVV10 in VASP": 1.88}, "agreement": "The slab's 5 methods with dispersion agree on the sign, and span 0.28 eV, or 15% of r²SCAN+rVV10's value."}, {"quantity": "desorption energy of the by-product, which includes the surface's relaxation afterwards, with no barrier searched for", "eV": {"r²SCAN+rVV10": 0.15, "HSE06-D3(BJ)": 0.18, "optB88-vdW": 0.2, "rev-vdW-DF2": 0.15, "ωB97M-V": 0.16, "r²SCAN+rVV10 in VASP": 0.16}, "agreement": "The slab's 5 methods with dispersion agree on the sign, and span 0.05 eV, or 33% of r²SCAN+rVV10's value."}], "states": [{"state": "the saddle", "is": "a saddle", "energy_eV": 3.32, "lengths_Å": {"H124–Cl143": 1.35, "Hf142–N100": 2.78, "N100–H124": 1.95, "Hf142–N105": 5.04, "Hf142–Cl143": 2.62}, "angles_deg": {"N100–H124–Cl143": 139, "Hf142–Cl143–H124": 81, "H124–N100–Hf142": 69, "Cl143–Hf142–N100": 70}, "imaginary_wavenumber_per_cm": 238, "bonded_neighbours_Å": {"N100": "Si88 1.70, Si64 1.76, Hf142 2.78", "N105": "H129 1.01, Si92 1.69, Si69 1.73", "H124": "Cl143 1.35", "Hf142": "Cl145 2.32, Cl146 2.33, Cl144 2.35, Cl143 2.62, Cl140 2.70, Cl133 3.04, N100 2.78", "Cl143": "H124 1.35, Hf142 2.62"}, "bader_charges_e": {"N100": -2.24, "N105": -2.02, "H124": 0.37, "Hf142": 2.43, "Cl143": -0.38}, "gap_eV": {"r²SCAN+rVV10": 3.47, "HSE06-D3(BJ)": 4.46}, "dipole_e_Å": -1.49, "other_bonds_since_the_reactants": "Cl133–Hf142 and Cl140–Hf142 formed"}, {"state": "the path's end", "is": "a minimum", "energy_eV": 1.76, "lengths_Å": {"H124–Cl143": 1.28, "Hf142–N100": 2.32, "N100–H124": 7.39, "Hf142–N105": 4.91, "Hf142–Cl143": 5.01}, "bonded_neighbours_Å": {"N100": "Si88 1.69, Si64 1.75, Hf142 2.32", "N105": "H129 1.01, Si92 1.68, Si69 1.71", "H124": "Cl143 1.28", "Hf142": "N100 2.32, Cl144 2.35, Cl146 2.35, Cl145 2.36, Cl140 2.74, Cl136 2.82, Cl133 2.97", "Cl143": "H124 1.28"}, "bader_charges_e": {"N100": -2.25, "N105": -2.03, "H124": 0.29, "Hf142": 2.45, "Cl143": -0.29}, "gap_eV": {"r²SCAN+rVV10": 3.6, "HSE06-D3(BJ)": 4.58}, "dipole_e_Å": -1.57, "other_bonds_since_the_reactants": "Cl133–Hf142, Cl136–Hf142 and Cl140–Hf142 formed"}, {"state": "the surface after the step", "is": "a minimum", "lengths_Å": {"Hf142–N100": 2.32, "Hf142–N105": 4.91}, "bonded_neighbours_Å": {"N100": "Si88 1.69, Si64 1.75, Hf142 2.32", "N105": "H129 1.01, Si92 1.68, Si69 1.71", "Hf142": "N100 2.32, Cl144 2.35, Cl146 2.35, Cl145 2.36, Cl140 2.74, Cl136 2.82, Cl133 2.97"}, "bader_charges_e": {"N100": -2.25, "N105": -2.03, "Hf142": 2.45}, "gap_eV": {"r²SCAN+rVV10": 3.61, "HSE06-D3(BJ)": 4.59}, "band_edges_from_the_vacuum_eV": {"r²SCAN+rVV10": {"highest_filled": -7.11, "lowest_empty": -3.5}, "HSE06-D3(BJ)": {"highest_filled": -7.75, "lowest_empty": -3.16}}, "dipole_e_Å": -1.65, "other_bonds_since_the_reactants": "Cl133–Hf142, Cl136–Hf142 and Cl140–Hf142 formed"}], "notes_on_the_results": {"doubts": ["Another proposed path, which might be lower, came to nothing in DFT. It reacted in another way first."]}}], "rates": {"about": "Rates are by transition-state theory, from each named method's energies on r²SCAN+rVV10's structures, with a value for each temperature. The spread is the range of the methods' logarithms. rev-vdW-DF2 and optB88-vdW are close kin, so their agreement shows little. Gases are ideal, with their translation, rigid rotation, symmetry number and spin. Calculated vibrations are r²SCAN+rVV10's harmonic ones, of the whole molecule and of the surface's light atoms that it engages. A small imaginary one counts as real, and any under 50 cm⁻¹ is raised to that. Estimated vibrations come from a rule of ours, which turns a gas's rigid motions into soft vibrations and is fitted to calculated ones, so their prefactors are only typical ones. On 919 calculated states, most of them outside that fit, it misses the free energy's thermal part by 12% on average (about 13-fold in a rate at 280 °C), and by far more with bulky ligands, so it's shifted to match a like calculated state where there is one. Every site is taken to cover 0.2 nm², to match the calculated one, to ignore its neighbours and to trap each molecule that strikes it while it's empty. Desorption follows from that by detailed balance. “At once” marks a constant over kT/h, about 10¹³ s⁻¹, where this theory fails and no spread is given. A reaction's rate is how fast an unreacted site is converted for good, if that were its only reaction. A product can fall back until its by-product leaves, or until a further step uses it up, which is assumed to take a second. Only the time that a site spends unreacted is counted, so a rate can exceed that step's. The rate includes the wait for a molecule, so it can't exceed the collisions, and methods that all reach that limit may still differ on the barrier. Tunnelling, other conformers and a weakly bound molecule's free gliding are left out, so the spread isn't the whole error. These are single steps on an ideal face, and not rates of growth.", "celsius": [150, 250, 350, 450], "gas_pressure_Pa": 10, "log10_collisions_with_a_site_per_second": [4.2, 4.1, 4.1, 4.0], "the_whole_molecule": {"vibrations": "calculated", "entropy_of_adsorption_J_per_mol_K_at_250_C_and_1_bar": -157, "desorption": {"log10_rate_constant_per_second": {"r²SCAN+rVV10": ["at once", "at once", "at once", "at once"], "rev-vdW-DF2": ["at once", "at once", "at once", "at once"], "optB88-vdW": [12.2, 13.0, "at once", "at once"], "HSE06-D3(BJ)": [11.9, 12.7, "at once", "at once"], "ωB97M-V": [12.9, "at once", "at once", "at once"]}}, "log10_share_of_sites_taken_if_it_did_not_react": {"r²SCAN+rVV10": [-9.3, -9.9, -10.2, -10.5], "rev-vdW-DF2": [-9.8, -10.3, -10.6, -10.8], "optB88-vdW": [-8.0, -8.9, -9.4, -9.7], "HSE06-D3(BJ)": [-7.8, -8.6, -9.2, -9.6], "ωB97M-V": [-8.7, -9.4, -9.8, -10.1], "spread": [2.0, 1.7, 1.4, 1.2]}}, "reactions": [{"equation": "HfCl₄ → HfCl₄, which only trades Cl with the face, and is left with no bond to it", "note": "By r²SCAN+rVV10 at 450 °C its product mostly falls back, so its rate rests on the assumed further step, and would be higher if that is quicker.", "vibrations": "calculated", "over_its_transition_state_from_the_bound_molecule": {"log10_prefactor_per_second_at_250_C": 11.8, "arrhenius_activation_energy_eV_at_250_C": {"r²SCAN+rVV10": 1.65, "rev-vdW-DF2": 1.58, "optB88-vdW": 1.57, "HSE06-D3(BJ)": 1.7, "ωB97M-V": 1.68}, "log10_rate_constant_per_second": {"r²SCAN+rVV10": [-7.9, -4.1, -1.5, 0.3], "rev-vdW-DF2": [-7.0, -3.4, -1.0, 0.8], "optB88-vdW": [-6.8, -3.3, -0.8, 0.9], "HSE06-D3(BJ)": [-8.4, -4.5, -1.9, 0.0], "ωB97M-V": [-8.2, -4.4, -1.8, 0.1], "spread": [1.6, 1.2, 1.1, 0.9]}}, "log10_reverse_rate_constant_per_second": {"r²SCAN+rVV10": [-7.7, -4.0, -1.4, 0.4], "rev-vdW-DF2": [-6.8, -3.3, -0.8, 0.9], "optB88-vdW": [-6.6, -3.1, -0.7, 1.1], "HSE06-D3(BJ)": [-8.2, -4.4, -1.8, 0.1], "ωB97M-V": [-8.1, -4.3, -1.7, 0.2], "spread": [1.6, 1.3, 1.1, 1.0]}, "log10_rate_of_first_reaching_its_product_per_site_per_second": {"r²SCAN+rVV10": [-17.1, -14.0, -11.8, -10.2], "rev-vdW-DF2": [-16.8, -13.7, -11.5, -9.9], "optB88-vdW": [-14.9, -12.1, -10.2, -8.8], "HSE06-D3(BJ)": [-16.1, -13.1, -11.1, -9.6], "ωB97M-V": [-16.9, -13.8, -11.6, -10.0], "spread": [2.2, 1.9, 1.6, 1.4]}, "log10_rate_per_site_per_second_if_it_were_the_only_reaction": {"r²SCAN+rVV10": [-17.1, -14.0, -11.8, -10.7], "rev-vdW-DF2": [-16.8, -13.7, -11.6, -10.9], "optB88-vdW": [-14.9, -12.1, -10.3, -9.9], "HSE06-D3(BJ)": [-16.1, -13.1, -11.1, -9.9], "ωB97M-V": [-16.9, -13.8, -11.6, -10.4], "spread": [2.2, 1.9, 1.5, 1.0]}}, {"equation": "N–H* + HfCl₄ → N–HfCl₃* + HCl", "vibrations": "calculated and estimated", "over_its_transition_state_from_the_bound_molecule": {"log10_prefactor_per_second_at_250_C": 11.8, "log10_rate_constant_per_second": {"r²SCAN+rVV10": [-30.9, -22.8, -17.2, -13.2], "rev-vdW-DF2": [-30.3, -22.2, -16.8, -12.8], "optB88-vdW": [-30.6, -22.5, -17.0, -13.0], "HSE06-D3(BJ)": [-30.2, -22.2, -16.7, -12.8], "ωB97M-V": [-30.2, -22.1, -16.7, -12.7], "spread": [0.7, 0.7, 0.5, 0.5]}}, "log10_rate_per_site_per_second_if_it_were_the_only_reaction": {"r²SCAN+rVV10": [-40.2, -32.6, -27.4, -23.7], "rev-vdW-DF2": [-40.0, -32.5, -27.3, -23.6], "optB88-vdW": [-38.6, -31.3, -26.4, -22.7], "HSE06-D3(BJ)": [-38.0, -30.8, -25.9, -22.4], "ωB97M-V": [-38.9, -31.5, -26.5, -22.9], "spread": [2.2, 1.8, 1.5, 1.3]}}]}, "notes_on_the_results": {"doubts": ["The crystal's own narrow channels run straight through the slab, to its held back. Its lowest empty level lies at its back."]}, "run_times": ["relaxations with a learned potential, and not DFT, 2 runs (146 atoms): 2 to 32 s each on one shared H100.", "anneals by molecular dynamics, and relaxations with a learned potential, and not DFT, 3 runs (144 to 146 atoms): 33 to 65 s each on one shared H100.", "search for poses with the learned potential PET-MAD-S 1.6.0 and D3 (146 atoms): 1,497 s on 16 vCPUs (AMD EPYC).", "r²SCAN+rVV10 relaxation in our DFT code, with the learned potential PET-MAD choosing the steps, 14 runs (141 to 146 atoms): 48 to 546 s each on 16 vCPUs (AMD EPYC, Intel Xeon).", "r²SCAN+rVV10 single point in our DFT code, with a search for lower electronic states, 15 runs (141 to 146 atoms): 56 to 340 s each on 16 vCPUs (AMD EPYC, Intel Xeon).", "r²SCAN+rVV10 relaxation of a molecule in our DFT code, with the learned potential PET-MAD choosing the steps, 2 runs (2 to 5 atoms): 14 to 25 s each on 8 vCPUs (AMD EPYC).", "r²SCAN+rVV10 single point of a molecule in our DFT code, with a search for lower electronic states, 2 runs (2 to 5 atoms): 13 to 30 s each on 8 vCPUs (AMD EPYC).", "search for the step's paths with the learned potential PET-MAD and D3(BJ) (146 atoms): 3,857 s on 16 vCPUs (Intel Xeon).", "first guesses at the step's saddles with the learned potential PET-MAD and D3(BJ) (146 atoms): 382 s on 16 vCPUs (AMD EPYC).", "searches for saddles and their ends with a learned potential, and not DFT, 3 runs (146 atoms): 7 to 99 s each on one shared H100.", "checks of the proposed structures with the learned potential PET-MAD and D3(BJ) (146 atoms): 148 s on 8 vCPUs (AMD EPYC).", "r²SCAN+rVV10 search for saddles and their ends in our DFT code, with the learned potential PET-MAD choosing the steps, 2 runs (146 atoms): 1,928 to 2,613 s each on 32 vCPUs (AMD EPYC, Intel Xeon).", "rev-vdW-DF2 single point of a molecule in our DFT code, with a search for lower electronic states, 2 runs (2 to 5 atoms): 12 to 24 s each on 8 vCPUs (AMD EPYC).", "optB88-vdW single point of a molecule in our DFT code, with a search for lower electronic states, 2 runs (2 to 5 atoms): 12 to 24 s each on 8 vCPUs (AMD EPYC).", "HSE06-D3(BJ) single point of a molecule in our DFT code, with a search for lower electronic states, 2 runs (2 to 5 atoms): 13 to 21 s each on 8 vCPUs (AMD EPYC).", "ωB97M-V single point of a molecule in our DFT code, with a search for lower electronic states, 2 runs (2 to 5 atoms): 26 to 46 s each on 8 vCPUs (AMD EPYC).", "rev-vdW-DF2 single point in our DFT code, with a search for lower electronic states, 3 runs (141 to 146 atoms): 47 to 111 s each on 16 vCPUs (AMD EPYC, Intel Xeon).", "optB88-vdW single point in our DFT code, with a search for lower electronic states, 3 runs (141 to 146 atoms): 45 to 131 s each on 16 vCPUs (AMD EPYC, Intel Xeon).", "HSE06-D3(BJ) single point in our DFT code, with a search for lower electronic states, 3 runs (141 to 146 atoms): 209 to 674 s each on 16 vCPUs (AMD EPYC, Intel Xeon).", "ωB97M-V single point in our DFT code, with a search for lower electronic states, 3 runs (141 to 146 atoms): 725 to 2,067 s each on 16 vCPUs (AMD EPYC, Intel Xeon).", "rev-vdW-DF2 single points on 4 structures in our DFT code, with a search for lower electronic states (146 atoms): 280 s on 16 vCPUs (Intel Xeon).", "optB88-vdW single points on 4 structures in our DFT code, with a search for lower electronic states (146 atoms): 580 s on 16 vCPUs (Intel Xeon).", "HSE06-D3(BJ) single points on 4 structures in our DFT code, with a search for lower electronic states (146 atoms): 613 s on 16 vCPUs (AMD EPYC).", "ωB97M-V single points on 4 structures in our DFT code, with a search for lower electronic states (146 atoms): 9,090 s on 16 vCPUs (Intel Xeon).", "rev-vdW-DF2 single points on 3 structures in our DFT code, with a search for lower electronic states (146 atoms): 161 s on 16 vCPUs (Intel Xeon).", "optB88-vdW single points on 3 structures in our DFT code, with a search for lower electronic states (146 atoms): 155 s on 16 vCPUs (AMD EPYC).", "HSE06-D3(BJ) single points on 3 structures in our DFT code, with a search for lower electronic states (146 atoms): 1,790 s on 16 vCPUs (Intel Xeon).", "ωB97M-V single points on 3 structures in our DFT code, with a search for lower electronic states (146 atoms): 6,847 s on 16 vCPUs (Intel Xeon).", "r²SCAN+rVV10 force constants by finite differences in our DFT code, 5 runs (141 to 146 atoms): 197 to 1,308 s each on 16 vCPUs (AMD EPYC, Intel Xeon).", "r²SCAN+rVV10 force constants by finite differences in our DFT code (5 atoms): 136 s on 8 vCPUs (Intel Xeon)."]}